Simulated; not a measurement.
{"formula": "AgFeV2O7", "space_group": "P-1", "property": "altermagnetism and spin splitting", "method": {"name": "r²SCAN+U (U = 2.5 eV on Fe and 1 eV on V)", "program": "dft", "known_error": "Its classing of a given order agreed with a second analysis for all 137 antiferromagnets in our tests, so it is as sure as the calculated order and structure."}, "notes": ["The remaining notes are on the crystal's structure and ground state.", "In our tests on oxides, the gap in r²SCAN with a U missed measured ones by 0.5 eV on average, and was about as often too wide as too narrow.", "r²SCAN+U can choose the wrong magnetic order, or give one to a crystal that really has none."], "values": {"is_altermagnet": false, "largest_spin_moment_within_a_sphere_μB": 3.98}, "structure": {"cell": {"a": 5.618, "b": 7.456, "c": 7.65, "alpha": 64.89, "beta": 89.56, "gamma": 78.85}, "sites": [["Ag", "2i", 0.1682, 0.3363, 0.4601], ["Fe", "2i", 0.1756, 0.3182, 0.9756], ["V", "2i", 0.2975, 0.7817, 0.2467], ["V", "2i", 0.3052, 0.7766, 0.7127], ["O", "2i", 0.0801, 0.6543, 0.2269], ["O", "2i", 0.1018, 0.6349, 0.8605], ["O", "2i", 0.2089, 0.0156, 0.6608], ["O", "2i", 0.2238, 0.0241, 0.0901], ["O", "2i", 0.321, 0.7514, 0.4895], ["O", "2i", 0.4114, 0.3014, 0.1749], ["O", "2i", 0.4287, 0.3289, 0.7939]], "relaxed_in": "r²SCAN+U (U = 2.5 eV on Fe and 1 eV on V)", "starting_structure": "a measured one from the Crystallography Open Database"}, "ground_state": {"method": "r²SCAN+U", "program": "dft", "energy_above_hull_meV_per_atom": 0, "magnetic_order": "antiferromagnetic"}, "notes_on_the_results": {"notes": ["In the calculated order, spins are opposed in all of the Fe–Fe pairs at 3.19 Å. The real crystal's pattern can be another.", "It isn't an altermagnet, since a translation takes one spin's atoms to the other's, which makes the two spins' bands the same at every k-point. None of the orders that were searched is one."]}}